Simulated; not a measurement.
{"formula": "NiPdCu2", "space_group": "P4/mmm", "property": "electric field gradients and quadrupole couplings", "method": {"name": "r²SCAN", "program": "our DFT code", "known_error": "In our tests on 74 crystals, none a known magnet or with a U, 83 quadrupole couplings lay typically 10% from the measured ones, but small ones can be far off, and in four salts with nearly degenerate d orbitals Fe's Mössbauer splittings were mostly 1.6 to 3 times too large."}, "notes": ["The gradients are for atoms at rest. Vzz is the tensor's principal value of largest size. A coupling is the size of eQVzz/h, for the isotope's tabulated quadrupole moment Q (Stone, IAEA, INDC(NDS)-0833, 2021).", "The gradient at Pd is what is left of large parts that cancel. In our repeats of gradients over 0.3 × 10²¹ V/m² that passed our other checks, our DFT code's and VASP's sizes differed by over a quarter at 3 of 36 sites of Pd and 12 of 55 of Pt.", "The gradient at Ni is less sure than the known error says. In our repeats of gradients over 0.3 × 10²¹ V/m² that passed our other checks, our DFT code's and VASP's sizes differed by over a quarter at 17 of 48 sites of Ni and 12 of 44 of Ir, against 4% of all others.", "The remaining notes are on the crystal's structure and ground state.", "r²SCAN can give a metal moments that are too large, or that the real one lacks, and can choose the wrong order."], "caution": "Some of these results are doubtful; see the notes after them.", "values": {"sites": {"Ni": {"Vzz_1e21_V_per_m2": -7.11, "asymmetry": 0.02, "isotope": "61Ni", "quadrupole_coupling_size_MHz": 27.8, "highest_NQR_line_MHz": 13.9}, "Pd": {"Vzz_1e21_V_per_m2": -3.05, "asymmetry": 0.2, "isotope": "105Pd", "quadrupole_coupling_size_MHz": 48.8, "highest_NQR_line_MHz": 14.5}, "Cu": {"Vzz_1e21_V_per_m2": 1.35, "asymmetry": 0.58, "Vzz_axis": "at right angles to c", "isotope": "63Cu", "quadrupole_coupling_size_MHz": 7.17, "highest_NQR_line_MHz": 3.78}}}, "structure": {"cell": {"a": 3.646, "c": 3.668}, "sites": [["Ni", "1a", 0, 0, 0], ["Pd", "1c", 0.5, 0.5, 0], ["Cu", "2e", 0, 0.5, 0.5]], "relaxed_in": "r²SCAN", "starting_structure": "a calculated one from the Alexandria database"}, "ground_state": {"method": "r²SCAN", "program": "our DFT code", "energy_above_hull_meV_per_atom": 88, "magnetic_order": "antiferromagnetic"}, "notes_on_the_results": {"notes": ["By Löwdin's projections, Cu's d orbitals hold 9.77 electrons, and dxy + dx²−y² − (dxz + dyz)/2 − dz² is −0.01, with z along the axis of Vzz. These counts move charge from anions to cations, so they compare only between sites with like neighbours, and to about 0.03 electron. A positive imbalance makes Vzz more positive, but uneven p orbitals, which aren't counted, often outweigh it.", "At Ni and Pd, a coarser mesh of k-points may change the gradient by up to a quarter, or by 0.04 × 10²¹ V/m² where it is small.", "The gradients are those of the magnetic state, whose order, uneven filling of the orbitals or slight distortion can give a site a gradient or an asymmetry that the structure's symmetry forbids. Where it makes a site's atoms differ, the largest is given. Vzz runs from +1.18 to +1.35 at Cu. An NQR line leaves out the hyperfine field of that order, which would split it.", "The remaining notes are on the crystal's structure and ground state.", "In its magnetic order, a distortion strains the crystal by up to 0.3%, which is averaged out in the structure that is given."]}, "run_times": {"this_property": ["Our DFT code, r²SCAN single point with electric field gradients, 2 runs (8 atoms, spin-polarised): 61 s (1,872 k-points) and 1.8 min (3,840 k-points) on 16 vCPUs (Intel Xeon).", "Our DFT code, r²SCAN single point (8 atoms, 2,156 k-points, spin-polarised): 96 s on 16 vCPUs (Intel Xeon).", "Together these used 70 vCPU-minutes."]}}